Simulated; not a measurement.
{"formula": "V(PO4)F", "space_group": "C2/c", "property": "Bader charges", "method": {"name": "r²SCAN+U (U = 1 eV on V), with Bader's analysis of the density", "program": "our DFT code", "known_error": "In our tests on over 100 crystals, our DFT code's and VASP's mean charges of an element differed by 0.01 e in the median, and by about 0.3 e at most, in perchlorates, where our DFT code's match a calculation with all the electrons."}, "notes": ["Sites are numbered by element in the order of the structure's list, and are given only where an element's atoms differ by 0.05 e or more.", "A Bader charge is not an oxidation state: in a salt it's usually smaller, and in an alloy it also counts how the atoms share the space.", "Our own script averages the atoms' charges, and gives any maximum of the density on a bond between two like atoms of a non-metal or metalloid to those atoms.", "The remaining notes are on the crystal's structure and ground state.", "r²SCAN+U can choose the wrong magnetic order, or give one to a crystal that really has none.", "A U can give moments to a compound with one d electron that really has none, as it does the metal SrVO₃, and VO₂, whose ions really pair."], "caution": "The crystal's structure or ground state is in some doubt; see the notes after the results.", "structure": {"cell": {"a": 7.174, "b": 7.161, "c": 7.151, "beta": 118.05}, "sites": [["V", "4c", 0.25, 0.25, 0], ["P", "4e", 0, 0.1224, 0.25], ["O", "8f", 0.1044, 0.2524, 0.1537], ["O", "8f", 0.1706, 0.0068, 0.426], ["F", "4e", 0, 0.6663, 0.25]], "relaxed_in": "r²SCAN+U (U = 1 eV on V)", "starting_structure": "a calculated one from the Materials Project"}, "values": {"mean_charges_e": {"V": 2.37, "P": 3.9, "O": -1.4, "F": -0.69}, "charges_of_unlike_sites_e": {"O1": -1.36, "O2": -1.43}, "mean_basin_volumes_Å3": {"V": 6.7, "P": 2.7, "O": 14.6, "F": 13.1}}, "ground_state": {"method": "r²SCAN+U", "program": "our DFT code", "energy_above_hull_meV_per_atom": 0, "magnetic_order": "ferromagnetic", "kind_of_order_is_decided_in_this_method": false}, "notes_on_the_results": {"notes": ["The remaining notes are on the crystal's structure and ground state.", "The magnetic order is undecided, since the lowest states are too close to rank with confidence.", "The gap depends on the order: in r²SCAN+U and on the same k-points, another state, with opposed spins and no net moment, has a gap that is 0.11 eV wider."]}, "run_times": {"this_property": ["Our DFT code, r²SCAN+U single point with Bader charges (14 atoms, 384 k-points, spin-polarised): 18 s on 16 vCPUs (AMD EPYC)."]}}